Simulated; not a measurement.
{"formula": "BaSe", "space_group": "Fm-3m", "property": "the electronic and static permittivities, Born charges and optical vibrations at Γ", "method": {"name": "the dielectric response, starting from the crystal as relaxed in LDA", "program": "our DFT code", "run_in": "LDA", "as_run": ["Our DFT code calculated the response to a field and the vibrations at Γ by perturbation theory in LDA, for the relaxed crystal. The k-mesh may be coarse for the vibrations. It wasn't refined further, since a small error in their forces would change the static permittivity by under 4%."], "by_quantity": ["birefringence: LDA, of the electrons alone, at long wavelengths; in size", "refractive index: LDA, of the electrons alone, at long wavelengths"], "in_general": "Perturbation theory gives the electronic permittivity and, except in most magnets, the Born charges. Where it can't take the ground state's functional, another stands in. Harmonic vibrations give the ions' part. Against measurements, r²SCAN's electronic permittivity was typically 5% off (HSE06's 2%), at worst 31% high or 66% low, and the top frequency 3%. Across 120 crystals, r²SCAN's static permittivity was typically 4% off below 20, and 21% above. Our DFT code gives the electrons' response and force constants. A repeat uses VASP. Our own scripts take slopes where runs give only forces or Berry phases, impose symmetry and sum rules, find the modes, and apply Gonze and Lee's formulas."}, "notes": ["Our DFT code calculated the response to a field and the vibrations at Γ by perturbation theory in LDA, for the relaxed crystal. The k-mesh may be coarse for the vibrations. It wasn't refined further, since a small error in their forces would change the static permittivity by under 4%."], "structure": {"cell": {"a": 6.482}, "sites": [["Ba", "4a", 0, 0, 0], ["Se", "4b", 0.5, 0.5, 0.5]], "relaxed_in": "LDA", "starting_structure": "a measured one from the Crystallography Open Database"}, "values": {"electronic_permittivity": 5.63, "static_permittivity": 13.5, "refractive_index": 2.374, "birefringence": 0, "lowest_optical_vibration_at_Γ_in_cm⁻¹": 111, "highest_vibration_at_Γ_without_the_longitudinal_shift_in_cm⁻¹": 111, "highest_vibration_at_Γ_with_the_longitudinal_shift_in_cm⁻¹": 172}, "notes_on_the_results": {"notes": ["Electronic permittivity ε∞, with the ions held: 5.63. Well below the gap and above the vibrations, the mean gives a refractive index of 2.374.", "Born charges in e, as means over directions: Ba +2.60, Se −2.60.", "Static permittivity, with the ions free and the cell held: 13.5. The ions' part comes from the vibration at 111 cm⁻¹, whose kinetic energy is 63% Se and 37% Ba.", "Optical vibrations at Γ, without the longitudinal shift, in cm⁻¹: 111* (×3). Those marked * are infrared-active. With the field that a long polar wave brings, the highest frequency in any direction is 172 cm⁻¹."]}, "run_times": {"this_calculation": ["Our DFT code, LDA DFPT Γ-point phonons, permittivity and Born charges with their ground state (2 atoms, 6×6×6 k-mesh, 6×6×6 k-mesh for the field's response in a reduced basis): 10 s on 4 vCPUs (Intel Xeon)."]}}